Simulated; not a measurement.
{"formula": "HfIr2", "space_group": "I4_1/amd", "property": "relaxed structure and formation energy", "method": {"name": "r²SCAN", "program": "dft", "known_error": "On alloys and other crystals with few anions or none in our tests, it missed measured formation enthalpies by 0.05 eV per atom and volumes by 1.5% on average. Its competing phases and elements may have used any of our builds. Put on one zero, their energies agreed within 0.13 meV per atom in nine of ten, but about one magnetic run in fifty ended in another state."}, "notes": ["A learned potential took the relaxation's first steps, and DFT finished it. No distortion of lower symmetry was looked for, except any that an order of spins or orbitals brings, so the crystal may be unstable against one.", "The values with spin–orbit coupling rest on a further run, with no atom moved. All the others leave it out.", "The hull is built from a list of measured and predicted phases of these elements, in the same method. Most of those were relaxed by a learned potential and then loosely by DFT, which in a few left the potential's cell as it was.", "In our tests the cohesive energies of 22 transition metals missed by 0.4 eV per atom on average, and a compound carries its elements' errors in proportion.", "The states at the Fermi level are averaged over about 0.1 eV.", "A label such as Ir1 counts that element's sites, in the structure's order.", "The formation energy is relative to hcp Hf and fcc Ir."], "values": {"formation_energy_eV_per_atom": -0.923, "energy_above_hull_meV_per_atom": 0, "cohesive_energy_eV_per_atom": 7.79, "band_gap_eV": 0.0, "states_at_fermi_level_per_eV_per_atom": 0.54, "unenhanced_sommerfeld_coefficient_mJ_per_K2_per_mol_of_atoms": 1.27, "density_g_per_cm3": 19.52, "volume_Å3_per_atom": 15.96, "magnetic_order": "none", "formation_energy_with_spin_orbit_eV_per_atom": -0.916, "band_gap_with_spin_orbit_eV": 0.0, "states_at_fermi_level_with_spin_orbit_per_eV_per_atom": 0.64, "dimensions_of_bonding": 3, "is_polar": false, "nearest_neighbours_Å": {"Hf–Ir": 2.73}, "neighbours": {"Hf": "10 Ir at 2.73 to 2.99 Å and 2 Hf at 3.09 Å [cuboctahedron]", "Ir1": "4 Hf (2 at 2.73 and 2 at 2.74 Å) and 8 Ir (4 at 2.78, 2 at 2.82 and 2 at 2.83 Å) [cuboctahedron]", "Ir2": "6 Hf (4 at 2.79 and 2 at 2.99 Å) and 6 Ir (2 at 2.82, 2 at 2.83 and 2 at 2.90 Å) [cuboctahedron]"}, "lowest_mixture_of_other_formulas": [{"formula": "HfIr3", "space_group": "Pm-3m", "share_of_atoms": 0.667, "formation_energy_eV_per_atom": -0.848, "structure_is_from": "the Materials Project"}, {"formula": "HfIr", "space_group": "Cmcm", "share_of_atoms": 0.333, "formation_energy_eV_per_atom": -1.053, "structure_is_by_analogy": true}], "energy_above_that_mixture_meV_per_atom": -7}, "structure": {"origin_choice": 2, "cell": {"a": 3.937, "c": 24.713}, "sites": [["Hf", "8e", 0, 0.25, 0.2982], ["Ir", "8e", 0, 0.25, 0.1247], ["Ir", "8e", 0, 0.25, 0.7931]], "relaxed_in": "r²SCAN", "before_relaxation": {"source": "a calculated one from the Open Quantum Materials Database", "space_group": "I4_1/amd", "origin_choice": 2, "cell": {"a": 3.954, "c": 24.843}, "sites": [["Hf", "8e", 0, 0.25, 0.2983], ["Ir", "8e", 0, 0.25, 0.1246], ["Ir", "8e", 0, 0.25, 0.7929]]}}, "notes_on_the_results": {"notes": ["Another structure of this formula, one built by analogy with a form of HfCo₂, in space group Fd-3m, lies 215 meV per atom above the crystal.", "The relaxed crystal is itself among the listed phases, one from OQMD.", "No lower state came from starting with parallel spins."]}, "run_times": {"relaxation_and_ground_state": ["The learned potential PET-MAD, first guess at the structure, which DFT may not use (12 atoms): 12 s on 4 vCPUs (AMD EPYC).", "r²SCAN single point, 4 runs (12 atoms): from 18 s (243 k-points, spin-polarised, light settings) to 30 s (484 k-points) on 4 vCPUs (Intel Xeon), summing to 92 s.", "r²SCAN single point (12 atoms, 243 k-points, light settings): 4 s on 16 vCPUs (AMD EPYC).", "r²SCAN relaxation (12 atoms, 200 k-points, 4 steps): 14 s on 4 vCPUs (AMD EPYC 9R45).", "r²SCAN single point with band energies (12 atoms, 256 k-points, bands at 119 k-points): 3 s on one H100 GPU.", "r²SCAN single point with density of states (12 atoms, 144 k-points, 1,152-point k-mesh for the density of states): 8 s on 16 vCPUs (AMD EPYC).", "r²SCAN+SOC single point with density of states (12 atoms, 144 k-points, 1,152-point k-mesh for the density of states): 26 s on 16 vCPUs (AMD EPYC).", "Together these used 18 vCPU-minutes and 3 s of an H100."]}}